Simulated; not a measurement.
{"molecule": "MgH(NH2)", "what": "The cross section and rate for the ionisation of amidohydridomagnesium by electrons, with its polarisability, in the gas", "formula": "H3MgN", "ligands": {"NH2": "amido"}, "about": "Each species is calculated as one molecule in vacuum, in its lowest form found. Molecules are chosen to fill series, and some have never been made.", "series": ["The ions of MH(NH2), in the gas", "The ions of Mg(NH2)X, in the gas", "The ions of MgHX, in the gas", "The ions of MgH₂₋ₙ(NH2)ₙ, in the gas"], "method": {"structure": "The lowest form found of the neutral, a singlet, from starts that the learned potential OrbMol-v2 proposed. It was relaxed in ωB97X-D3(BJ), in PySCF.", "cross_section": "The binary-encounter-Bethe (BEB) model of Kim and Rudd (Phys. Rev. A 50, 3954), a formula with no fitted constant, on the binding and kinetic energies of Hartree–Fock orbitals from PySCF 2.15.1. Those are in def2-TZVP. The level with the largest share (100%) of the orbital that ωB97X-D3(BJ)'s ion lacks is moved to ωB97M-V's vertical ionisation energy, as is any that lies above that, and the others keep Hartree–Fock's energies, which are often too deep. The rates depend strongly on those levels, so they're rougher than the peak. It's the total over all the ions that a collision gives, but leaves out excitation followed by autoionisation. Orbitals of like energies are listed together. Atoms beyond Ne have that basis uncontracted, and SBKJC core potentials, after Huo and Kim (Chem. Phys. Lett. 319, 576). Ionisation from those cores is left out.", "on_G₀W₀'s_levels": "The same sum, on ωB97X-D3(BJ)'s orbitals in that basis, with their binding energies from PySCF's G₀W₀ (density-fitted, by analytic continuation), and with no level moved. Each estimates a band of the photoelectron spectrum, without spin–orbit coupling, though beyond about 20 eV a real band often breaks up into satellites. Levels that DFT puts deeper than 40 eV only keep DFT's energies, and are marked so. A level's make-up is Löwdin's, in the free atoms' orbitals.", "dipole_and_polarisability": "ωB97M-V without its VV10 term, in PySCF, with all electrons in x2c-TZVPPall and diffuse functions. The polarisability is the electronic part alone, from the dipole in small static fields."}, "checks_against_measurements": ["On 13 measured peak cross sections of main-group molecules (etchants, CO2 and halides of Si, Ga, Ge and Sn), BEB on Hartree–Fock's levels is off by a mean of 1.54 Å² (20.6%), and it misses the limits that were set beforehand (20% in values, 50% in their differences, and 85% of those with the right sign). Its mean signed error is -9.8%, and its largest is 3.71 Å². Its differences between related molecules are 38% off, and 10 of the 11 that are clearly not zero have the right sign. On those 13, BEB on G₀W₀'s levels is off by 22.7%, and misses the limits too. On 7 more (alcohols, oxides of nitrogen and C2H2), which are too few to judge, the two are off by 12.5% and 20.6%, or 16.1% and 19.5% with a rough value for SiMe4.", "The rates, and the cross sections away from the peak, aren't checked.", "On 240 measured photoelectron bands up to 20 eV, of 50 small closed-shell molecules with no metal (matched in order), G₀W₀ is off by a mean of 0.24 eV (1.6%) and at most 1.0 eV, which passes the limit of 3% that was set beforehand. On 58 measured first bands of closed shells, many with heavy atoms, G₀W₀ is off by a mean of 0.15 eV (1.3%) and at most 0.5 eV, which passes the limit of 3% that was set beforehand. Radicals' aren't checked.", "On 16 measured polarisabilities (of hydrides, halides, three metallocenes and OsO4), ωB97M-V is off by a mean of 0.31 Å³ (3.6%), which passes the limit of 6% that was set beforehand, as do its trends. It had no case like this one, so this counts as unchecked."], "vertical_ionisation_energy_eV": {"ωB97M-V": 8.88, "PBE0-D3(BJ)": 8.76, "r²SCAN-D4": 8.74, "B2GP-PLYP-D3(BJ)": 8.81, "CCSD(T)": 8.88}, "Hartree–Fock_orbitals_[binding_eV,kinetic_eV,electrons]": [[9.6, 36.7, 2, "moved to the ionisation energy"], [10.7, 11.4, 2], [13.5, 34.7, 2], [16.0, 34.2, 2], [28.7, 48.6, 2], [421.4, 601.9, 2]], "BEB_cross_section_Å²": {"10 eV": 0.181, "12 eV": 0.756, "15 eV": 1.79, "20 eV": 3.34, "30 eV": 5.1, "50 eV": 6.2, "70 eV": 6.23, "100 eV": 5.82, "200 eV": 4.38, "500 eV": 2.48, "1000 eV": 1.48}, "its_peak": {"eV": 60, "Å²": 6.28}, "BEB_rate_coefficient_for_Maxwellian_electrons_m³_per_s": {"kT = 2 eV": {"value": 3.5e-16, "with_the_methods'_highest_and_lowest_ionisation_energies": [3.5e-16, 3.7e-16]}, "kT = 3 eV": {"value": 2.4e-15, "with_the_methods'_highest_and_lowest_ionisation_energies": [2.4e-15, 2.5e-15]}, "kT = 5 eV": {"value": 1.3e-14, "with_the_methods'_highest_and_lowest_ionisation_energies": [1.3e-14, 1.3e-14]}, "kT = 10 eV": {"value": 5.5e-14, "with_the_methods'_highest_and_lowest_ionisation_energies": [5.5e-14, 5.6e-14]}}, "on_G₀W₀'s_levels": {"G₀W₀_levels_[binding_eV,kinetic_eV,electrons,make-up]": [[8.9, 37.3, 2, "98% N 2p"], [10.4, 13.1, 2, "73% H 1s"], [12.7, 33.9, 2, "71% N 2p"], [15.3, 35.0, 2, "65% N 2p, 34% H 1s"], [25.1, 49.5, 2, "63% N 2s, 32% H 1s"], [390.2, 601.5, 2, "100% N 1s", "DFT's"]], "BEB_cross_section_Å²": {"10 eV": 0.168, "12 eV": 0.781, "15 eV": 1.88, "20 eV": 3.51, "30 eV": 5.34, "50 eV": 6.48, "70 eV": 6.51, "100 eV": 6.08, "200 eV": 4.57, "500 eV": 2.58, "1000 eV": 1.54}, "its_peak": {"eV": 60, "Å²": 6.56}, "BEB_rate_coefficient_for_Maxwellian_electrons_m³_per_s": {"kT = 2 eV": 3.7e-16, "kT = 3 eV": 2.5e-15, "kT = 5 eV": 1.3e-14, "kT = 10 eV": 5.7e-14}, "agreement": "Its first level, at 8.94 eV, is 1% above ωB97M-V's vertical ionisation energy. Its peak is 4% above that on Hartree–Fock's levels, and its rate at kT = 3 eV is 4% above theirs."}, "in_ωB97M-V": {"dipole_moment_D": 0.64, "mean_polarisability_Å³": 5.95}, "atoms_in_ωB97X-D3(BJ)_Å": "Mg 0.000 0.000 0.000; H -0.506 0.346 -1.582; N 0.564 -0.385 1.764; H 0.195 -1.103 2.371; H 1.293 0.088 2.280", "run_times": ["ωB97X-D3(BJ) relaxations of a neutral species, with its vibrations, and its single points in four functionals and with spin–orbit coupling, and its ions at that structure, its Hartree–Fock orbitals and its dipole in small fields, in PySCF (5 atoms): 54 s on 4 vCPUs (AMD EPYC).", "ωB97X-D3(BJ) single points of a neutral and its cation, with the neutral's Hartree–Fock orbitals and G0W0 levels, in PySCF (5 atoms): 11 s on 4 vCPUs (AMD EPYC)."]}